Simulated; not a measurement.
{"formula": "Ag4P2S7", "space_group": "C2/c", "property": "Seebeck coefficient against doping and temperature", "of": {"carriers": "electrons"}, "method": {"name": "Boltzmann equation at a constant relaxation time, on HSE06's bands with spin–orbit coupling, as our own script fitted them to its levels and r²SCAN's", "program": "The DFT code and BoltzTraP2 26.3.1", "known_error": "In our only tests with gaps over 1 eV in r²SCAN, on three oxides and TiCoSb, whose gaps reach 2.2 eV, it fell short of all 14 measured coefficients, typically by a third. Our checks add no k-points between the lines that a note describes, so a value can occasionally be off by several times what they show, above all where many bands cross near an edge, as in a supercell."}, "notes": ["Each mass is that of one parabolic band with as many electrons and the same conductivity or Seebeck coefficient.", "The values without an axis are for grains of all orientations side by side. In so low a symmetry the axes are the conductivity's principal ones, which are found anew at each doping and temperature.", "While one sign of carrier conducts, the coefficient depends on how the relaxation time changes with energy, and not on its length. The second set of values has scattering in proportion to the density of states, which in doped crystals missed measurements by more, nearly always falling short, and sometimes had the wrong sign.", "The highest power factor is sought among the dopings of 10¹⁷ to 10²¹ per cm³ that give the coefficient the carriers' own sign, and leave the Fermi level within 0.5 eV of the gap.", "Doping only moves the Fermi level in the static crystal's bands, which is crude at 10²¹ per cm³. Phonon drag and polarons are left out, and whether the crystal can be so doped or so heated isn't calculated.", "The remaining notes are on the crystal's structure and ground state.", "r²SCAN puts Cu's and Ag's filled d levels too high, so such a compound's gap is typically 0.6 to 1.1 eV too narrow, and can close."], "structure": {"cell": {"a": 10.881, "b": 6.547, "c": 16.333, "beta": 106.73}, "sites": [["Ag", "8f", 0.0394, 0.2153, 0.0538], ["Ag", "8f", 0.2421, 0.2084, 0.662], ["P", "8f", 0.1088, 0.1779, 0.8567], ["S", "4e", 0, -0.0024, 0.25], ["S", "8f", 0.0047, 0.3654, 0.5993], ["S", "8f", 0.1731, 0.064, 0.4359], ["S", "8f", 0.2439, 0.1786, 0.1766]], "relaxed_in": "r²SCAN", "starting_structure": "a measured one from the Crystallography Open Database"}, "values": {"net_doping_per_cm3": [1e+18, 1e+19, 1e+20, 1e+21], "seebeck_coefficient_microvolt_per_K": {"300 K": [-497, -305, -136, -38], "600 K": [-602, -405, -217, -75], "900 K": [-665, -467, -274, -110]}, "seebeck_coefficient_with_scattering_by_density_of_states_microvolt_per_K": {"300 K": [-369, -186, -81, 17], "600 K": [-507, -312, -139, 4], "900 K": [-578, -380, -190, -26]}, "seebeck_coefficient_by_axis_microvolt_per_K": {"best conducting": {"300 K": [-503, -311, -137, -49], "600 K": [-602, -404, -215, -86], "900 K": [-668, -470, -277, -120]}, "second": {"300 K": [-496, -303, -131, -31], "600 K": [-612, -415, -229, -72], "900 K": [-673, -475, -281, -108]}, "third": {"300 K": [-492, -301, -140, -28], "600 K": [-593, -396, -206, -60], "900 K": [-652, -454, -260, -95]}}, "conductivity_over_relaxation_time_1e18_per_ohm_m_s": {"300 K": [0.047, 0.45, 4.0, 25], "600 K": [0.036, 0.36, 3.3, 21], "900 K": [0.027, 0.27, 2.6, 18]}, "conductivity_over_relaxation_time_by_axis_1e18_per_ohm_m_s": {"best conducting": {"300 K": [0.054, 0.53, 4.8, 31], "600 K": [0.042, 0.42, 4.0, 26], "900 K": [0.032, 0.32, 3.0, 22]}, "second": {"300 K": [0.044, 0.42, 3.7, 24], "600 K": [0.033, 0.33, 3.2, 21], "900 K": [0.026, 0.26, 2.5, 18]}, "third": {"300 K": [0.043, 0.41, 3.5, 20], "600 K": [0.032, 0.32, 2.9, 17], "900 K": [0.023, 0.23, 2.1, 13]}}, "fermi_level_above_the_conduction_band_bottom_eV": {"300 K": [-0.07, -0.01, 0.07, 0.26], "600 K": [-0.22, -0.1, 0.03, 0.23], "900 K": [-0.41, -0.23, -0.04, 0.19]}, "conductivity_mass_in_electron_masses": {"300 K": [0.6, 0.62, 0.71, 1.1], "600 K": [0.78, 0.79, 0.84, 1.3], "900 K": [1.0, 1.0, 1.1, 1.6]}, "seebeck_mass_in_electron_masses": {"300 K": [1.0, 1.1, 1.1, 1.3], "600 K": [1.2, 1.2, 1.2, 1.3], "900 K": [1.3, 1.3, 1.3, 1.3]}, "highest_power_factor_over_relaxation_time_1e10_W_per_m_K2_s": {"300 K": 7.4, "600 K": 17, "900 K": 25}, "doping_at_that_power_factor_per_cm3": {"300 K": 9e+19, "600 K": 2e+20, "900 K": 4e+20}, "seebeck_coefficient_at_that_power_factor_microvolt_per_K": {"300 K": -146, "600 K": -156, "900 K": -168}, "gap_of_these_bands_eV": 2.9}, "ground_state": {"method": "r²SCAN", "program": "dft", "energy_above_hull_meV_per_atom": 0, "magnetic_order": "none"}, "notes_on_the_results": {"notes": ["The bands are r²SCAN's, corrected by a fit to HSE06's own levels at 34 k-points. Near the edges the fit misses a point that is left out of it by about 5 meV, on average.", "The bands have a gap of 2.90 eV, against a gap of 2.18 eV in r²SCAN with spin–orbit coupling.", "The sums count the calculated bands' states within 1.2 eV of the band edges, with BoltzTraP2's limit on the Fermi function's argument (fd._FD_XMAX) set to 60. For the second set, our script finds the mean squared velocity at each energy in bins of 0.005 meV, on up to eight randomly shifted k-meshes.", "BoltzTraP2 interpolated the bands from 1,398 k-points that symmetry leaves distinct, and misses further points near the edges by about 1 meV. The crystal's lattice planes lie up to 15.6 Å apart, so each k-point near a band edge was put on a line of 16 across the zone, at right angles to those planes. As a check, the sums were repeated with lines of half as many, and with a Fourier series that is smoother from one line to the next, each time with other random shifts. That changes the given tables of Seebeck coefficients and conductivities by 5% or less, with a coefficient's size taken as at least 86 μV/K and at most 500."]}, "run_times": {"this_property": ["r²SCAN+SOC single point with band energies, 8 runs (26 atoms, 15 k-points): from 9 s (bands at 4 k-points) to 1.8 min (bands at 40 k-points) on 16 vCPUs, summing to 5.5 min.", "Gaussian-process model of a hybrid's correction to the bands, 3 runs: 2 to 3 s each on 4 vCPUs (AMD EPYC), summing to 7 s.", "HSE06+SOC single point with band energies, 5 runs (26 atoms, 9 k-points, bands at 6 k-points, light settings): 2.3 to 5.3 min each on 32 vCPUs (Intel Xeon), summing to 18 min.", "r²SCAN+SOC single point with band energies, 21 runs (26 atoms, 15 k-points): from 59 s (bands at 58 k-points) to 17 min (bands at 59 k-points) on 16 vCPUs (Intel Xeon), summing to 76 min.", "BoltzTraP2, band interpolation and Boltzmann transport, 3 runs (26 atoms, 20 bands): from 15 s (702 irreducible k-points) to 36 s (1,398 irreducible k-points) on 4 vCPUs (AMD EPYC), summing to 86 s.", "Together these used 31 vCPU-hours."]}}